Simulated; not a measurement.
{"subject": "A step of wet etching: the Zn–O bond of Zn(OH)(H₂O)₂–OSn(OH)₃, attacked in water by water, with 3 further water molecules", "context": "The cluster is a free molecule that stands for one site of an oxide of In, Ga, Zn or Sn, such as IGZO or ITO, with no lattice to hold it. A metal starts with at most four neighbours here, fewer than it has in many solids, and so may react far more easily than its film. Its levels include its uptake of water, which is taken to be fast, so they aren't like for like with a nonmetal's. It can take up only the case's own few waters, which it shares with any second metal, so it may still have too few. The etchant is met in rinses and every aqueous bath. Clusters and etchants are crossed systematically, so this needn't be a workable etch, and one step's rate isn't a film's etch rate.", "cluster_smiles": "[OH][Sn]([OH])([OH])[O:2][Zn:1]([OH])(<-[OH2])<-[OH2]", "etchant_smiles": "[OH2:3]", "numbered_atoms": "1 is the centre, 2 leaves it, and 3 or an atom like it attacks. Protons on N, O, S and halogens are free to move, so the names are of the starting forms.", "total_charge": 0, "method": {"search": "A learned potential (OrbMol-v2), with a correction for the solvent that we fitted to DFT, searched at random for the complexes, intermediates and saddles, with protons passing directly or by way of the other molecules. It kept only paths on which the named etchant breaks the named bond, though a water may bind the centre too, and which leave the cluster's other bonds whole. So an attack by another of the molecules, on another bond or on a capping group may be faster. It also left out structures with a further bridge to a metal, which can be much lower. Most of that search ran on a quicker network that we taught to copy the potential, which then refined the lowest. A second search tried more of the waters on each metal, and other ways of sharing them and their protons, at the minima and saddles of the likelier paths, and a third did so again at those that then seemed to decide the barrier. DFT converged those that seemed clearly lower, and ωB97M-V chose among them. B3LYP-D4 binds each of a metal's ligands about 10 kJ/mol more weakly than ωB97M-V. That, and its liking for H₃O⁺, were then allowed for in choosing those forms, the paths and the side wells. All structures are closed shells, so no path by way of radicals, or of the solid's own electrons and holes, was searched.", "structures_and_vibrations": "B3LYP-D4 in PySCF, in a C-PCM continuum of water with SMD's radii (but at least 2 Å for metals), then converged the lowest candidates, followed each saddle downhill to both its ends by relaxations in short steps, and gave the vibrations, by differences of its forces. Its basis is def2-SVP on H to F, and def2-TZVP on heavier atoms without the main groups' f functions, with diffuse functions on N, chalcogens and halogens. Every structure, vibration and energy here is from DFT or beyond. ", "energies": "Final energies are single points by PySCF, in the def2-TZVPD basis with density fitting, in SMD's continuum of water at 25 °C, with SMD18's radii for Br and I and at least 2 Å for each metal. Elements past Kr have def2's scalar-relativistic core potentials, and there is no other relativity, no spin–orbit coupling and no counterpoise correction. The second continuum is C-PCM, with 1.2 times the van der Waals radii (1.32 Å for H, and at least 2.4 Å for metals) and no surface tensions. The values in a vacuum are on the same structures. There most ions with two or more negative charges don't bind their last electrons, which only the basis holds in. CCSD(T) is a composite estimate of its basis limit in a vacuum, with ωB97M-V's solvation energy added: Hartree–Fock in quadruple zeta, MP2's correlation extrapolated from triple and quadruple zeta (both by PySCF), and Psi4's DLPNO-CCSD(T) less its local MP2 in triple zeta, with its normal cut-offs, but for a tight one on pairs and looser ones on triples. The bases are jun-cc-pV(n+d)Z for H, B to F and Al to Cl, cc-pwCVnZ for the d block, and aug-cc-pwCVnZ less its highest diffuse shell for the heavier p block, with core potentials from Cu on. The d block's outer cores and the heavier p block's d shells are correlated, and other cores are frozen. On 14 small reactions of ours, the local approximation was 0.014 eV (0.6% of their mean size) from canonical CCSD(T) on average, and at most 0.04 eV (3%), and bound every complex a little too weakly.", "charges_and_bond_orders": "Charges, Wiberg's bond orders (both in intrinsic atomic orbitals) and frontier levels are ωB97M-V's in SMD. Atoms are numbered by their lines in that point's own structure, and angles are in degrees.", "free_energies": "A free energy adds to each method's energy the zero-point and thermal terms of a rigid rotor and harmonic oscillator, with Grimme's free-rotor entropy for soft modes, at 1 mol/L. Each state is the lowest arrangement that was found for it, with no symmetry number or entropy of conformers, so values are for one bond. Changes of conformer and of hydrogen bonds, the moves of protons away from an intermediate's centre or within the reactants' and products' complexes, and a metal's uptake of water are all taken to be fast.", "barriers_and_rates": "The barrier is the largest rise in free energy along the path, from the separate reactants, their complex, or any intermediate that is reached before that rise's top. B3LYP-D4, with estimated thermal terms, judges which minima off the path are so reached. But where such a minimum seemed deep enough to raise the barrier, and its way in lay within about 30 kJ/mol of that top, ωB97M-V at 25 °C settles it for all methods. Every method's barrier is along the path that is lowest by ωB97M-V, which needn't be its own lowest. Rates are Eyring's, with no tunnelling or recrossing. The continuum is that of pure water at 25 °C at every temperature, which is a rough stand-in for a hot or concentrated bath, and its own entropy is counted in the energy. Bringing molecules together costs a gas's entropy here, so a barrier from the separate reactants probably grows too fast with temperature, by roughly 15 kJ/mol in 100 K, and these rates give no reliable activation energy."}, "known_errors": "These calculations missed their check against measurements, in every method. On 31 measured rates of molecules in water, ωB97M-V's barriers are 13 kJ/mol (17%) off on average, which is over a hundredfold in rate. It orders 49 of 53 clearly different pairs of molecules' rates rightly, but its differences are about as far off as the measured ones are large. Against 19 etch rates of Si, Ge and their compounds, each taken as one site's barrier, it's 27 kJ/mol (30%) off, and orders only 16 of 21 clear pairs rightly, so it doesn't predict selectivities. Its 22 activation energies are 30 kJ/mol (51%) too low on average. No molecule tested an oxidation, fluoride's attack on Si, or any bond of Si or Ge but Si–O, and nothing tested HfO₂, ZrO₂, a low-k film or any III–V compound but AlN. For metals, ωB97M-V's barriers are 15 kJ/mol (29%) too low on average for eight exchanges on dissolved Al and Ga. Against nine etch rates of metals' oxides they are 44 (54%) too low, and order only 8 of 14 clear pairs rightly. In our own tests, three new searches in place of the one, with an earlier and less thorough way of following them up, moved 102 barriers by 4 kJ/mol (6%) on average, 13 of them by over 10, and by at most 26. Converging and vibrating the structures again in a triple-zeta basis on every atom moved 21 smaller cases' barriers by 1.2 kJ/mol (1.4%) on average, and by at most 4. The forces leave out the grid's response. Adding it, on a finer grid, moved 34 structures' free energies by 0.3 kJ/mol on average (0.4% of a typical barrier), and by at most 3.", "separate_reactants": {"about": "The zero of every level is the cluster alone at 1 mol/L, and the etchant together with its waters at 13.8 mol/L, which is pure water's 55.3 shared among such clusters, each in the continuum. Its metal has taken up no more water there, so the other levels include any that it then binds.", "cluster": {"centre": "Zn2", "centre's_charge": 1.55, "centre's_neighbours": [{"atoms": "Zn2–O5", "group": "O(Sn), which leaves", "length_ang": 1.94, "bond_order": 0.2, "charge": -1.22, "hydrogen_bonds_accepted": 0}, {"atoms": "Zn2–O1", "group": "OH", "length_ang": 1.889, "bond_order": 0.28, "charge": -1.2, "hydrogen_bonds_accepted": 0, "angle_from_the_leaving_atom": 133}, {"atoms": "Zn2–O3", "group": "OH₂", "length_ang": 2.127, "bond_order": 0.11, "charge": -0.83, "hydrogen_bonds_accepted": 0, "angle_from_the_leaving_atom": 100}, {"atoms": "Zn2–O4", "group": "OH₂", "length_ang": 2.114, "bond_order": 0.1, "charge": -0.83, "hydrogen_bonds_accepted": 0, "angle_from_the_leaving_atom": 101}], "highest_filled_eV": -10.259, "lowest_empty_eV": -0.176}, "etchant_with_its_waters": {"molecules": "4 H₂O", "highest_filled_eV": -11.552}}, "mechanism": "hydrolysis, in which the metal's uptake of water isn't counted as a step of its own", "lowest_path_found": [{"point": "the reactants' complex", "molecules": "SnZnH₁₄O₁₀ + H₂O", "free_energy_at_25_C_kJ_per_mol": {"ωB97M-V": -102.5, "PBE0-D3(BJ)": -89.7, "r²SCAN-D4": -111.9, "LC-ωPBE-D3(BJ)": -98.2, "ωB97M-V in C-PCM": -109.3}, "energy_without_thermal_terms_by_ωB97M-V_kJ_per_mol": -161.3, "centre": "Zn6", "centre's_charge": 1.57, "centre's_neighbours": [{"atoms": "Zn6–O5", "group": "OH(Sn), which leaves", "length_ang": 1.989, "bond_order": 0.17, "charge": -1.0, "hydrogen_bonds_accepted": 0}, {"atoms": "Zn6–O7", "group": "OH₂", "length_ang": 2.058, "bond_order": 0.14, "charge": -0.86, "hydrogen_bonds_accepted": 0, "angle_from_the_leaving_atom": 109}, {"atoms": "Zn6–O8", "group": "OH₂", "length_ang": 2.118, "bond_order": 0.12, "charge": -0.84, "hydrogen_bonds_accepted": 0, "angle_from_the_leaving_atom": 91}, {"atoms": "Zn6–O10", "group": "OH₂", "length_ang": 2.071, "bond_order": 0.13, "charge": -0.8, "hydrogen_bonds_accepted": 0, "angle_from_the_leaving_atom": 134}, {"atoms": "Zn6–O12", "group": "OH₂", "length_ang": 2.115, "bond_order": 0.12, "charge": -0.85, "hydrogen_bonds_accepted": 0, "angle_from_the_leaving_atom": 89}]}, {"point": "saddle 1", "what": "Between the two ends of its descents, Zn6–O5 breaks.", "unstable_mode_per_cm": "74i", "that_mode_mostly_changes": ["O5–Zn6"], "free_energy_at_25_C_kJ_per_mol": {"ωB97M-V": -69.7, "PBE0-D3(BJ)": -53.7, "r²SCAN-D4": -78.1, "LC-ωPBE-D3(BJ)": -64.0, "ωB97M-V in C-PCM": -69.9}, "energy_without_thermal_terms_by_ωB97M-V_kJ_per_mol": -118.5, "centre": "Zn6", "centre's_charge": 1.57, "centre's_neighbours": [{"atoms": "Zn6–O5", "group": "OH(Sn), which leaves", "length_ang": 2.794, "bond_order": 0, "charge": -0.92, "hydrogen_bonds_accepted": 1}, {"atoms": "Zn6–O7", "group": "OH₂", "length_ang": 2.136, "bond_order": 0.11, "charge": -0.8, "hydrogen_bonds_accepted": 0, "angle_from_the_leaving_atom": 87}, {"atoms": "Zn6–O8", "group": "OH₂", "length_ang": 2.033, "bond_order": 0.15, "charge": -0.86, "hydrogen_bonds_accepted": 0, "angle_from_the_leaving_atom": 83}, {"atoms": "Zn6–O10", "group": "OH₂", "length_ang": 2.069, "bond_order": 0.14, "charge": -0.86, "hydrogen_bonds_accepted": 0, "angle_from_the_leaving_atom": 91}, {"atoms": "Zn6–O12", "group": "OH₂", "length_ang": 2.079, "bond_order": 0.13, "charge": -0.85, "hydrogen_bonds_accepted": 0, "angle_from_the_leaving_atom": 60}, {"atoms": "Zn6–O13", "group": "OH₂", "length_ang": 2.091, "bond_order": 0.12, "charge": -0.81, "hydrogen_bonds_accepted": 0, "angle_from_the_leaving_atom": 169}]}, {"point": "the products' complex", "molecules": "SnH₇O₆⁻ + ZnH₇O₄⁺ + H₂O", "free_energy_at_25_C_kJ_per_mol": {"ωB97M-V": -70.3, "PBE0-D3(BJ)": -66.1, "r²SCAN-D4": -81.8, "LC-ωPBE-D3(BJ)": -71.8, "ωB97M-V in C-PCM": -79.7}, "energy_without_thermal_terms_by_ωB97M-V_kJ_per_mol": -122.5, "centre": "Zn6", "centre's_charge": 1.56, "centre's_neighbours": [{"atoms": "Zn6–O5", "group": "OH(Sn), which leaves", "length_ang": 3.779, "bond_order": 0, "charge": -0.9, "hydrogen_bonds_accepted": 1}, {"atoms": "Zn6–O7", "group": "OH", "length_ang": 1.894, "bond_order": 0.27, "charge": -1.2, "hydrogen_bonds_accepted": 0}, {"atoms": "Zn6–O8", "group": "OH₂", "length_ang": 2.028, "bond_order": 0.14, "charge": -0.86, "hydrogen_bonds_accepted": 0}, {"atoms": "Zn6–O12", "group": "OH₂", "length_ang": 2.035, "bond_order": 0.14, "charge": -0.86, "hydrogen_bonds_accepted": 0}, {"atoms": "Zn6–O13", "group": "OH₂", "length_ang": 2.026, "bond_order": 0.14, "charge": -0.86, "hydrogen_bonds_accepted": 0}]}], "barrier": {"at_25_C_kJ_per_mol": {"ωB97M-V": 32.7, "PBE0-D3(BJ)": 36.0, "r²SCAN-D4": 33.8, "LC-ωPBE-D3(BJ)": 34.2, "ωB97M-V in C-PCM": 39.4}, "range_over_the_methods_kJ_per_mol": 6.7, "that_range_as_percent_of_ωB97M-V's_barrier": 20, "by_ωB97M-V_it_runs": "from the reactants' complex to saddle 1", "its_parts_by_ωB97M-V_kJ_per_mol": {"energy_in_a_vacuum": 125.5, "the_continuum": -82.7, "zero_point_energy": -8.1, "thermal_enthalpy": 1.3, "minus_T_times_entropy": -3.2}, "the_same_rise_by_the_structures'_B3LYP-D4_kJ_per_mol": 36.8}, "rates": [{"celsius": 25, "barrier_by_ωB97M-V_kJ_per_mol": 32.7, "log10_of_the_rate_per_second_in_pure_water": {"ωB97M-V": 7.1, "PBE0-D3(BJ)": 6.5, "r²SCAN-D4": 6.9, "LC-ωPBE-D3(BJ)": 6.8, "ωB97M-V in C-PCM": 5.9}}, {"celsius": 80, "barrier_by_ωB97M-V_kJ_per_mol": 32.4, "log10_of_the_rate_per_second_in_pure_water": {"ωB97M-V": 8.1, "PBE0-D3(BJ)": 7.6, "r²SCAN-D4": 7.9, "LC-ωPBE-D3(BJ)": 7.9, "ωB97M-V in C-PCM": 7.1}}, {"celsius": 160, "barrier_by_ωB97M-V_kJ_per_mol": 32.2, "log10_of_the_rate_per_second_in_pure_water": {"ωB97M-V": 9.1, "PBE0-D3(BJ)": 8.7, "r²SCAN-D4": 9.0, "LC-ωPBE-D3(BJ)": 8.9, "ωB97M-V in C-PCM": 8.3}}], "net_reaction": {"about": "That bond's reaction with the neutral reagent, between separate molecules in the continuum with no explicit water, each at 1 mol/L but for water, which is pure. Against eight measured equilibria, ωB97M-V's net reactions are 28 kJ/mol (109%) too favourable for the four in which HF replaces a borate's OH, and 6 (47%) off on average for the rest.", "smiles": "O + [OH][Zn](<-[OH2])(<-[OH2])[O][Sn]([OH])([OH])[OH] >> [OH][Sn]([OH])([OH])[OH] + [OH][Zn]([OH])(<-[OH2])<-[OH2]", "free_energy_at_25_C_kJ_per_mol": {"ωB97M-V": -2.0, "PBE0-D3(BJ)": 2.0, "r²SCAN-D4": 3.6, "LC-ωPBE-D3(BJ)": -1.9, "CCSD(T)": -0.9, "ωB97M-V in C-PCM": 9.4}, "energy_without_thermal_terms_by_ωB97M-V_kJ_per_mol": 42.7}, "starts_in_the_search": 13110, "series": ["Zn(OH)(H₂O)₂ bound to a metal through O, in which what changes is the group that leaves", "Zn(OH)(H₂O)₂–OSn(OH)₃ with each etchant"], "structures_ang": {"the separate cluster": ["O 1.098 -1.063 3.352", "Zn 0.649 -0.524 1.598", "O 0.234 1.559 1.479", "O -1.304 -1.234 1.210", "O 1.498 -0.805 -0.123", "Sn 0.524 -0.113 -1.642", "O 1.264 -0.214 -3.478", "O -1.283 -0.991 -1.502", "O 0.291 1.840 -1.240", "H 2.000 -0.791 3.575", "H 0.158 1.841 0.530", "H -0.598 1.819 1.905", "H -2.008 -0.744 1.663", "H -1.501 -1.165 0.239", "H 1.357 -1.136 -3.773", "H -1.971 -0.546 -2.026", "H -0.407 2.266 -1.766"], "the reactants' complex": ["O -0.469 -2.270 1.606", "Sn -0.330 -0.214 1.957", "O -2.262 -0.043 2.651", "O 0.223 -0.408 3.933", "O -1.061 0.043 -0.057", "Zn 0.048 0.842 -1.502", "O 2.039 0.643 -1.020", "O 0.013 -0.971 -2.595", "O 1.649 -0.367 1.280", "O -0.371 1.797 -3.291", "O 0.011 1.851 1.891", "O -0.134 2.714 -0.535", "O 0.159 -2.982 -0.870", "H -0.875 2.625 -3.220", "H -2.857 0.141 1.909", "H 1.186 -0.490 3.994", "H 2.490 1.495 -0.914", "H 0.745 -1.068 -3.223", "H 0.075 -1.753 -1.969", "H -0.069 2.469 0.453", "H 1.925 -1.296 1.276", "H 1.975 0.234 -0.075", "H -0.829 1.260 -3.959", "H -0.115 -2.730 0.065", "H -0.614 2.304 2.477", "H -1.420 -0.810 -0.346", "H 0.595 3.328 -0.714", "H -0.399 -3.737 -1.109", "H -1.326 -2.607 1.908"], "saddle 1": ["O -1.698 1.527 0.388", "Sn 0.211 2.307 -0.013", "O 0.147 1.277 -1.853", "O 2.121 2.995 -0.454", "O 1.011 0.553 0.819", "Zn -0.172 -1.865 0.070", "O 1.766 -2.738 0.271", "O 0.304 -1.244 -1.806", "O -0.726 3.959 -0.856", "O -2.027 -0.953 -0.022", "O 0.310 3.167 1.871", "O -0.007 -1.368 2.082", "O -1.035 -3.761 -0.113", "H -1.922 0.063 0.147", "H -0.558 1.617 -2.424", "H 2.343 2.752 -1.366", "H 1.868 -3.315 1.046", "H 1.206 -1.469 -2.083", "H 0.234 -0.208 -1.858", "H -0.864 -1.164 2.488", "H -0.052 4.563 -1.201", "H 2.059 -3.270 -0.488", "H -2.443 -1.036 -0.893", "H -0.530 -4.493 0.278", "H -0.022 4.076 1.824", "H 1.979 0.567 0.800", "H 0.413 -0.476 1.822", "H -1.934 -3.839 0.246", "H -1.980 1.775 1.281"], "the products' complex": ["O 1.210 1.195 -0.031", "Sn -0.062 0.089 -1.241", "O -1.458 -0.624 -2.586", "O 1.195 0.175 -2.849", "O 0.522 -1.761 -0.537", "Zn 0.761 -0.851 3.123", "O 1.193 -1.129 4.947", "O -1.159 -1.029 2.494", "O -1.483 0.149 0.254", "O -2.195 1.515 -3.998", "O -0.870 2.172 -1.785", "O 1.684 -2.007 1.726", "O 1.054 1.059 2.516", "H 2.135 1.112 -0.310", "H -2.220 -0.981 -2.105", "H 2.034 0.603 -2.622", "H 1.185 -2.073 5.160", "H -1.464 -1.943 2.392", "H -1.303 -0.569 1.586", "H 1.261 -1.904 0.796", "H -1.836 1.042 0.385", "H -2.037 0.620 -3.582", "H -3.154 1.655 -3.958", "H -0.167 2.831 -1.908", "H -1.384 2.131 -2.642", "H 0.955 -2.281 -1.230", "H 2.629 -1.818 1.622", "H 1.838 1.489 2.890", "H 1.136 1.129 1.494"]}, "run_times": ["search by a learned potential (OrbMol-v2) plus a model of solvation (29 atoms): 660 s on 32 vCPUs (AMD EPYC).", "convergence of saddles, with the descents to their ends, by B3LYP-D4 in C-PCM water, in PySCF, 2 runs (29 atoms): 908 to 1,531 s each on 16 vCPUs (AMD EPYC).", "relaxation of the lowest candidates by B3LYP-D4 in C-PCM water, in PySCF, 4 runs (29 atoms): 179 to 725 s each on 16 vCPUs (AMD EPYC).", "search by a learned potential (OrbMol-v2) plus a model of solvation, 6 runs (11 to 29 atoms): 84 to 757 s each on 16 vCPUs (AMD EPYC, Intel Xeon).", "vibrations by B3LYP-D4 in C-PCM water, in PySCF, 4 runs (29 atoms): 877 to 1,599 s each on 32 vCPUs (AMD EPYC).", "def2-TZVPD single points in PySCF, in four functionals in SMD water, and in ωB97M-V also in C-PCM and a vacuum, 6 runs (29 atoms): 801 to 986 s each on 8 vCPUs (AMD EPYC, Intel Xeon).", "relaxation of the lowest candidates by B3LYP-D4 in C-PCM water, in PySCF (17 atoms): 304 s on 8 vCPUs (AMD EPYC).", "vibrations by B3LYP-D4 in C-PCM water, in PySCF (17 atoms): 449 s on 16 vCPUs (AMD EPYC).", "relaxation of the lowest candidates by B3LYP-D4 in C-PCM water, in PySCF, 4 runs (3 to 12 atoms): 17 to 191 s each on 4 vCPUs (AMD EPYC).", "vibrations by B3LYP-D4 in C-PCM water, in PySCF, 4 runs (3 to 12 atoms): 7 to 235 s each on 4 vCPUs (AMD EPYC, Intel Xeon).", "search by a learned potential (OrbMol-v2) plus a model of solvation, 2 runs (3 to 9 atoms): 10 to 143 s each on 4 vCPUs (AMD EPYC).", "def2-TZVPD single points in PySCF, in four functionals in SMD water, and in ωB97M-V also in C-PCM and a vacuum, 5 runs (3 to 17 atoms): 18 to 752 s each on 4 vCPUs (AMD EPYC)."]}